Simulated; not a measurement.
{"formula": "RbCa2Ta3O10", "space_group": "P4/mmm", "property": "surface energy and band edges", "of": {"face": "(1 0 2)", "terminations": ["O, with TaO2 (out of TaO3) at 0.89 Å and CaO at 1.59 Å beneath it as cut", "O (out of TaO3), with CaO at 0.72 Å and Ta at 1.54 Å beneath it as cut"]}, "method": {"name": "r²SCAN on a slab", "program": "dft"}, "notes": ["The cut isn't flat, but goes round some atoms.", "The cut breaks 9.0 Ca–O (2.50 to 2.78 Å), 6.0 Rb–O (3.16 Å) and 6.0 Ta–O (1.95 to 2.30 Å) bonds per nm², besides 3.0 Ca–O (2.99 Å) contacts, for the two new faces together.", "The slab's two sides differ, so its energy and stress are their means, and any pair of numbers is in the order of the terminations.", "The slab is bare and stoichiometric. A learned potential (PET-OMat) chose its cut and starting positions, from which r²SCAN relaxed it, with its middle held.", "The values leave out spin–orbit coupling.", "The remaining notes are on the crystal's structure and ground state.", "The gap in r²SCAN is typically 20 to 30% too narrow, by our tests."], "caution": "Some of these results are doubtful; see the notes after them.", "structure": {"cell": {"a": 3.902, "c": 15.117}, "sites": [["Rb", "1a", 0, 0, 0], ["Ca", "2g", 0, 0, 0.3501], ["Ta", "1d", 0.5, 0.5, 0.5], ["Ta", "2h", 0.5, 0.5, 0.219], ["O", "2e", 0, 0.5, 0.5], ["O", "2h", 0.5, 0.5, 0.1014], ["O", "2h", 0.5, 0.5, 0.371], ["O", "4i", 0, 0.5, 0.2472]], "relaxed_in": "r²SCAN", "starting_structure": "a measured one from the Crystallography Open Database", "slab": {"atoms": 80, "thickness_A": 17.3, "surface_cell": {"a": 3.9, "b": 17.01, "gamma": 90.0}}}, "values": {"mean_surface_energy_J_per_m2": null, "ionisation_energy_eV": null, "electron_affinity_eV": null}, "ground_state": {"method": "r²SCAN", "program": "dft", "energy_above_hull_meV_per_atom": 38, "magnetic_order": "none"}, "notes_on_the_results": {"notes": ["More than 3.5 Å below the face, neighbouring atoms move 1.6 Å against each other as the slab relaxes, so it may no longer be a piece of this crystal. So its figures are unreliable, and none is given as a value."], "on_the_method": {"known_error": "None applies, since it gives no value."}}, "run_times": {"this_property": ["The learned potential PET-OMat, first guess at the structure, which DFT may not use (16 atoms): 15 s on 4 vCPUs (AMD EPYC).", "The learned potential PET-OMat, screening and relaxations of candidate slabs, 4 runs (at most 128 atoms): from 3.0 min (1 face) to 17 min (13 faces) on 16 vCPUs, summing to 27 min.", "r²SCAN single point, 21 runs: from 25 s (16 atoms, 1,008 k-points) to 11 min (144 atoms, 28 k-points, cell with vacuum) on 16 vCPUs, summing to 61 min.", "r²SCAN single point, 5 runs: from 14 s (16 atoms, 78 k-points) to 20 s (16 atoms, 160 k-points) on 4 vCPUs, summing to 80 s.", "r²SCAN relaxation in a fixed cell, 9 runs (cell with vacuum): from 36 s (48 atoms, 5 k-points, 9 steps) to 9.4 min (144 atoms, 20 k-points, 6 steps) on 16 vCPUs (AMD EPYC), summing to 32 min.", "r²SCAN single point with band energies, 4 runs (cell with vacuum): from 2.4 min (80 atoms, 16 k-points, bands at 21 k-points) to 12 min (144 atoms, 28 k-points, bands at 15 k-points) on 16 vCPUs, summing to 21 min.", "r²SCAN single point with band energies (16 atoms, 36 k-points, bands at 1 k-point): 8 s on 4 vCPUs (Intel Xeon).", "HSE06 single point with band energies (16 atoms, 36 k-points, bands at 2 k-points): 14 s on 16 vCPUs (AMD EPYC).", "Together these used 38 vCPU-hours.", "These runs were for 6 cuts of its faces together."]}}